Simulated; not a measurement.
{"formula": "Na3Ag2SbO6", "space_group": "C2/m", "property": "Bader charges", "method": {"name": "r²SCAN, with Bader's analysis of the density", "program": "our DFT code", "known_error": "In our tests on over 100 crystals, our DFT code's and VASP's mean charges of an element differed by 0.01 e in the median, and by about 0.3 e at most, in perchlorates, where our DFT code's match a calculation with all the electrons."}, "notes": ["Sites are numbered by element in the order of the structure's list, and are given only where an element's atoms differ by 0.05 e or more.", "A Bader charge is not an oxidation state: in a salt it's usually smaller, and in an alloy it also counts how the atoms share the space.", "Our own script averages the atoms' charges, and gives any maximum of the density on a bond between two like atoms of a non-metal or metalloid to those atoms.", "The values leave out spin–orbit coupling.", "The remaining notes are on the crystal's structure and ground state.", "r²SCAN can choose the wrong magnetic order, or give one to a crystal that really has none."], "caution": "The crystal's structure or ground state is in some doubt; see the notes after the results.", "structure": {"cell": {"a": 6.009, "b": 9.433, "c": 5.876, "beta": 115.05}, "sites": [["Na", "2a", 0, 0, 0], ["Na", "4g", 0, 0.3256, 0], ["Ag", "4h", 0, 0.1691, 0.5], ["Sb", "2d", 0, 0.5, 0.5], ["O", "4i", 0.2726, 0, 0.6833], ["O", "8j", 0.2009, 0.3493, 0.7336]], "relaxed_in": "r²SCAN", "starting_structure": "a calculated one, made by putting other elements into a structure from the Materials Project or the Crystallography Open Database and relaxing it with the learned potential PET-OMat"}, "values": {"mean_charges_e": {"Na": 0.87, "Ag": 0.9, "Sb": 2.96, "O": -1.23}, "charges_of_unlike_sites_e": {"O1": -1.19, "O2": -1.25}, "mean_basin_volumes_Å3": {"Na": 8.1, "Ag": 16.1, "Sb": 9.2, "O": 14.2}}, "ground_state": {"method": "r²SCAN", "program": "our DFT code", "energy_above_hull_meV_per_atom": 35, "magnetic_order": "antiferromagnetic"}, "notes_on_the_results": {"notes": ["The remaining notes are on the crystal's structure and ground state.", "Without a U, the gap in r²SCAN of a compound with moments on an open d shell can be several times too narrow."]}, "run_times": {"this_property": ["Our DFT code, r²SCAN single point with Bader charges (24 atoms, 147 k-points, spin-polarised): 4.7 min on 16 vCPUs (Intel Xeon)."]}}